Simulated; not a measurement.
{"formula": "Rb2CrO3", "space_group": "C2/c", "property": "orbital make-up of the electronic states", "method": {"name": "r²SCAN+U (U = 1 eV on Cr), with Löwdin's projections of the states", "program": "our DFT code", "known_error": "In our tests on eleven compounds of Cr to Ni, VASP's U, which acts on other orbitals than our DFT code's, gave the d states 1 to 9 points more of the valence edge, in one made the lowest empty state another band's, and moved the d states' centre up by up to 0.4 eV and the anion's p down by up to 0.6 in the five where those were compared, while another choice of orbitals often changes a share by 10 to 60% of itself."}, "notes": ["Our DFT code projects the states on free atoms' orbitals, made orthogonal by Löwdin's method, and our own script averages over energy, so counts and shares are approximate.", "A shell's centre is the mean energy of the middle 80% of its filled states, over all its element's atoms, and its marks are the means around their 10% and 90% points. Its count includes its share of the bonds, so a formally empty shell has one too.", "What a shell has below the lowest energy that is counted, as in the 2s bands of N, O and F, is left out, so its count can be short.", "Energies are from the valence-band top, and states are counted down to −12 eV, or −17 for Rb 4p. A shell may have gaps between its marks, so its centre is a mean and needn't be a level. Weight in a distant band can pull a mark far out, and the centre too.", "The U lowers the filled states of the shell that it acts on and raises the empty ones, so these figures depend on its size.", "The shares of the highest filled and the lowest empty state are means over any states that are degenerate with them. Those within 0.3 eV can differ, since a flatter band nearby can outweigh that state.", "The rest of the states lies in shells that aren't named, such as most elements' outer s, or in no orbital, as between the atoms. Most metals' empty p shells aren't projected on, so their neighbours' counts and shares take in part of that weight.", "These states are calculated without spin–orbit coupling, which would split Rb 4p.", "The remaining notes are on the crystal's structure and ground state.", "In our tests on oxides, the gap in r²SCAN with a U missed measured ones by 0.5 eV on average, and was about as often too wide as too narrow.", "r²SCAN+U can choose the wrong magnetic order, or give one to a crystal that really has none."], "caution": "The crystal's structure or ground state is in some doubt; see the notes after the results.", "structure": {"cell": {"a": 10.313, "b": 7.317, "c": 5.432, "beta": 95.58}, "sites": [["Rb", "8f", 0.1617, 0.1451, 0.2248], ["Cr", "4e", 0, 0.5734, 0.25], ["O", "4e", 0, 0.8121, 0.25], ["O", "8f", 0.1156, 0.4648, 0.4748]], "relaxed_in": "r²SCAN+U (U = 1 eV on Cr)", "starting_structure": "a calculated one from the Alexandria database"}, "values": {"filled_shells": {"Rb 4p": {"electrons_per_atom": 5.9, "centre_eV": -11.42, "lower_mark_eV": -12.0, "upper_mark_eV": -11.0}, "Cr 3d": {"electrons_per_atom": 4.0, "centre_eV": -3.47, "lower_mark_eV": -5.3, "upper_mark_eV": -0.5}, "O 2p": {"electrons_per_atom": 5.0, "centre_eV": -3.41, "lower_mark_eV": -5.0, "upper_mark_eV": -1.8}}, "shares_within_0.3_eV_of_the_valence_band_top_percent": {"O 2p": 47, "Cr 3d": 46, "the rest": 6}, "shares_within_0.3_eV_of_the_conduction_band_bottom_percent": {"Cr 3d": 55, "O 2p": 35, "the rest": 10}, "shares_of_the_highest_filled_state_percent": {"Cr 3d": 47, "O 2p": 46, "the rest": 6}, "shares_of_the_lowest_empty_state_percent": {"Cr 3d": 57, "O 2p": 35, "the rest": 8}, "other_spins_edge_below_the_valence_band_top_eV": 1.71, "other_spins_edge_above_the_conduction_band_bottom_eV": 0.79, "top_and_bottom_have_opposite_spins": false}, "ground_state": {"method": "r²SCAN+U", "program": "our DFT code", "energy_above_hull_meV_per_atom": 12, "magnetic_order": "ferromagnetic", "kind_of_order_is_decided_in_this_method": false}, "notes_on_the_results": {"notes": ["The highest energy at which Rb 4p holds most of the states is −10.83 eV, and the next band begins 5.00 eV above that.", "The remaining notes are on the crystal's structure and ground state.", "The magnetic order is undecided, since the lowest states are too close to rank with confidence.", "The electrons with a U may settle in several states, and this is the lowest that a search found in this cell."]}, "run_times": {"this_property": ["Our DFT code, r²SCAN+U single point with density of states (12 atoms, 5×5×5 k-mesh, 10×10×10 k-mesh for the density of states, spin-polarised): 32 s on 16 vCPUs (AMD EPYC)."]}}